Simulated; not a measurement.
{"property": "formation energy and charge levels of a defect in a 2D semiconductor or insulator", "host": "monolayer GaTe (GaSe type)", "formula": "GaTe", "defect": "the atoms of SH on a site of Te", "symbol": "SH_Te", "series": ["Groups on a site of Te, in monolayer GaTe, with what is put in changing", "Monolayers with SH on the site of an anion, with the host changing"], "method": "Plane-wave PAW DFT in our DFT code, on a free-standing monolayer that repeats only in its plane, with no symmetry and no vibrations. r²SCAN+rVV10 made 103 rough relaxations in a cell of 36 sites at one k-point, from different sites, remade bonds, random moves and net spins, and from the lowest neutral shapes among 120 relaxations in a learned potential. The search had no starts from the learned potential PET-MAD. In 3,051 other cases its starts gave a neutral form over 0.1 eV (4% of a typical gap) below the other first starts' in 1.0%, and such a form of another defect in 2.4%. That test covered only neutral states. r²SCAN+rVV10 relaxed the lowest few at each charge in the main cell of 144 sites at Γ, and HSE06, which has no dispersion here, relaxed the lowest few of those, and each charge's shape at the next. r²SCAN+rVV10 also tried HSE06's lowest. rev-vdW-DF2 relaxed only r²SCAN+rVV10's lowest, or failing that HSE06's. Each of these three functionals has its own lattice, which is held. Forces were brought under 0.025 eV/Å. The charges from −2 to +2 were tried. The screened hybrid is a single point on HSE06's structure. It is r²SCAN with a share of exact exchange that follows the sheet's calculated screening, from 11% at short range to 100% at long range. Spin–orbit coupling is only in the values that name it, which are single points with any moment along the normal. Each listed charge's lowest state in the main cell was tested by our DFT code's search for lower electronic states. A charged cell is corrected to a lone defect by our own form of the dielectric-slab correction (after Komsa and others, Phys. Rev. X 4, 031044), with r²SCAN+rVV10's static polarisabilities and the far atoms' potentials.", "lab_check_and_known_error": "This kind missed its lab check for levels, sites and ionisation energies, and passed it for the type of doping. The levels were measured by tunnelling in Mo and W dichalcogenides on substrates, while these sheets are free, and are themselves uncertain by 0.1 to 0.35 eV. With spin–orbit shifts added, HSE06's one-electron levels missed 21 measured depths by 0.30 eV on average (14% of the gap, against a mark of 10%), mostly by being shallower, and ordered 87% of clearly different pairs rightly. Its charge transition levels missed 12 by 0.29 eV (15%), the screened hybrid's by 0.27 (14%), and both ordered only 55% rightly. HSE06 had the measured type of doping in 24 of 26 cases, and the site, shape or spin in 10 of 14, some of them measured on thicker crystals, and two hosts' ionisation energies missed by 3% on average. Before doubtful measurements were set aside those were 25 of 29, 10 of 15 and, for three hosts, 6%. No formation energy was checked against a measurement. In r²SCAN+rVV10, and mostly in Mo and W dichalcogenides, a cell about twice as large moved formation energies and levels by 0.02 eV on average (under 1% of the mean energy or gap), though a shallow carrier's can move by 0.2. In that functional VASP repeated 49 formation energies to 0.02 eV on average (0.7% of their mean size), and 99 levels to under 0.01 eV (0.3% of the gap). In 59 cases from across this kind, a search with three times the starts found an HSE06 state that was over 0.1 eV lower (4% of a typical gap) at 10 of 195 charges, by up to 0.85 eV, though at none in a Mo or W dichalcogenide.", "definitions": "A defect counts as named while its guests stay near their sites and no other atom leaves its own by most of a bond. Other defects of the same atoms, such as swaps, weren't searched in full. Charge transition levels are thermodynamic, between the lowest shapes and spins found at each charge, and include the weakly screened energy of charging a sheet in vacuum. Of the band gaps, only the screened hybrid's and G₀W₀'s have that energy too, so a level just beyond another method's edge (a negative depth) can be inside a free sheet's gap. The screened hybrid's depths can be a few tenths of an eV too large, as its gap is mostly wider than G₀W₀'s and lacks spin–orbit coupling. A substrate or a dielectric would narrow the gap, and make donors and acceptors shallower. A carrier spreads over the cell if its mean weight on the outer half of the atoms is over 60% of that on all. A charge that is only such a carrier isn't counted, and a method that doesn't hold a charge has no value for its levels. A defect that is positive at mid-gap acts as a donor, and one that is negative as an acceptor, while a neutral one may still be a deep trap. There two charges are given where a level lies within 0.1 eV, and a neutral defect's spread carrier counts as given up. The screening length is 2π times the in-plane polarisability. One-electron levels are Kohn–Sham eigenvalues above that method's valence band, aligned by the far atoms with no charge correction. They're among the ten bands on either side of the last filled one, less those that spread over the cell. Without spin or spin–orbit coupling each holds two electrons. HSE06's solid reservoirs have r²SCAN+rVV10's cells, which are scaled to its own minimum unless they hold layers, chains or molecules. In a limit that is rich in one of the host's elements, the monolayer sets the other's, and no further compound is considered. A method in which the monolayer is unstable against its elements has no such limits. Heights count from the bent sheet, and nearest atoms are in Å from the defect's middle, with z along the normal. Moments are Hirshfeld's. A small v is a vacancy.", "notes": ["At the charge +2, r²SCAN+rVV10 didn't hold a further hole at the defect.", "At the charge -2, r²SCAN+rVV10 didn't hold a further electron at the defect."], "host_values": {"lattice_constants_Å": {"HSE06": [4.091], "r²SCAN+rVV10": [4.064], "rev-vdW-DF2": [4.107]}, "bonds_in_HSE06_Å": {"Ga–Ga": [2.45], "Ga–Te": [2.67]}, "band_gap_eV": {"HSE06": 2.17, "screened hybrid": 2.83, "r²SCAN+rVV10": 1.85, "rev-vdW-DF2": 1.45, "r²SCAN+rVV10 with spin–orbit coupling": 1.71, "G₀W₀ from r²SCAN, on HSE06's structure": 2.87}, "valence_band_from_the_vacuum_eV": {"HSE06": -5.73, "screened hybrid": -6.09, "r²SCAN+rVV10": -5.54, "rev-vdW-DF2": -5.5, "r²SCAN+rVV10 with spin–orbit coupling": -5.41}, "static_screening_length_in_r²SCAN+rVV10_Å": 44.5, "carriers_trapped_by_the_perfect_sheet": {"about": "In the same cells and methods, the sheet with no defect was searched for a pair of holes or of electrons that traps itself, from joined atoms and broken bonds, and in HSE06 for a single carrier, from a few distortions. A positive depth means that they are lower trapped than in the band, and a negative one that the state is metastable. No barrier to trapping was calculated, and none of this was checked against a measurement.", "states": [{"carriers": "a hole", "structure_in_HSE06": "No bond is made or broken. The largest moment is 0.07 μB, on Te.", "transition": "(+1/0)", "above_the_valence_band_eV": {"HSE06": -0.29, "screened hybrid": 0.07}}]}, "formation_energy_eV_per_formula_unit": {"HSE06": -0.93, "r²SCAN+rVV10": -0.72, "rev-vdW-DF2": -0.58}}, "formation_energy_when_neutral_eV": {"from α-S, H₂ gas and solid Te (P3_121)": {"HSE06": 0.97, "r²SCAN+rVV10": 0.83, "rev-vdW-DF2": 0.64}, "on the two limits": "They are lower bounds, since a guest's own compounds with the host's elements may form first, which can raise them by several eV.", "Ga-rich, with S from α-S and H from H₂ gas": {"HSE06": 0.04, "r²SCAN+rVV10": 0.11, "rev-vdW-DF2": 0.07}, "Te-rich, with S from α-S and H from H₂ gas": {"HSE06": 0.97, "r²SCAN+rVV10": 0.83, "rev-vdW-DF2": 0.64}}, "charge_with_the_Fermi_level_at_mid_gap": {"HSE06": "+1", "screened hybrid": "+1 or -1", "r²SCAN+rVV10": "+1 or -1", "rev-vdW-DF2": "+1"}, "charges_stable_within_the_gap": {"HSE06": [1, -1], "screened hybrid": [1, -1]}, "charge_transition_levels": [{"transition": "(+1/0)", "from_the_vacuum_eV": {"HSE06": -4.33, "screened hybrid": -4.37, "r²SCAN+rVV10": -4.39, "rev-vdW-DF2": -4.65, "r²SCAN+rVV10 with spin–orbit coupling": -4.39}, "above_the_valence_band_eV": {"HSE06": 1.4, "screened hybrid": 1.72, "r²SCAN+rVV10": 1.15, "rev-vdW-DF2": 0.85, "r²SCAN+rVV10 with spin–orbit coupling": 1.02}, "below_the_conduction_band_eV": {"HSE06": 0.78, "screened hybrid": 1.11, "r²SCAN+rVV10": 0.7, "rev-vdW-DF2": 0.6, "r²SCAN+rVV10 with spin–orbit coupling": 0.69}, "notes_on_the_results": {"caution": ["In HSE06 the charge 0 is never the lowest (negative U)."]}}, {"transition": "(0/-1)", "from_the_vacuum_eV": {"HSE06": -4.74, "screened hybrid": -4.84, "r²SCAN+rVV10": -4.77, "rev-vdW-DF2": -4.68, "r²SCAN+rVV10 with spin–orbit coupling": -4.77}, "above_the_valence_band_eV": {"HSE06": 0.99, "screened hybrid": 1.25, "r²SCAN+rVV10": 0.77, "rev-vdW-DF2": 0.82, "r²SCAN+rVV10 with spin–orbit coupling": 0.64}, "below_the_conduction_band_eV": {"HSE06": 1.18, "screened hybrid": 1.59, "r²SCAN+rVV10": 1.08, "rev-vdW-DF2": 0.63, "r²SCAN+rVV10 with spin–orbit coupling": 1.07}, "notes_on_the_results": {"caution": ["In HSE06 the charge 0 is never the lowest (negative U)."]}}, {"transition": "(+1/-1)", "from_the_vacuum_eV": {"HSE06": -4.54, "screened hybrid": -4.6, "r²SCAN+rVV10": -4.58, "rev-vdW-DF2": -4.66, "r²SCAN+rVV10 with spin–orbit coupling": -4.58}, "above_the_valence_band_eV": {"HSE06": 1.19, "screened hybrid": 1.48, "r²SCAN+rVV10": 0.96, "rev-vdW-DF2": 0.83, "r²SCAN+rVV10 with spin–orbit coupling": 0.83}, "below_the_conduction_band_eV": {"HSE06": 0.98, "screened hybrid": 1.35, "r²SCAN+rVV10": 0.89, "rev-vdW-DF2": 0.62, "r²SCAN+rVV10 with spin–orbit coupling": 0.88}}], "agreement_of_the_methods": "HSE06, r²SCAN+rVV10 and rev-vdW-DF2 agree on the sign of the formation energy from the elements, and span 0.33 eV, or 34% of the largest. HSE06, screened hybrid, r²SCAN+rVV10 and rev-vdW-DF2 agree on its charge at mid-gap, though a level lies close to there. From the vacuum, the 4 functionals' (+1/0) levels span 0.32 eV, or 15% of HSE06's gap. From the vacuum, the 4 functionals' (0/-1) levels span 0.16 eV, or 7% of HSE06's gap. From the vacuum, the 4 functionals' (+1/-1) levels span 0.12 eV, or 6% of HSE06's gap.", "states": [{"charge": 1, "method": "HSE06", "net_spin_μB": 0, "structure": "One S lies 0.33 Å inwards and 0.05 Å sideways from a site of Te, with 3 Ga at 2.30 and 2.42 (×2) Å. One H lies 0.05 Å from the sheet's middle plane, in line with a site of Ga along the normal, with 2 Ga at 1.69 Å. Of the host's atoms, these have drawn apart: Ga–Ga from 2.45 to 3.39 Å.", "Bader_charges_e": ["S -0.94", "H -0.45"], "one_electron_levels_in_the_gap_eV": {"HSE06": ["1.88: empty, 52% on Te, 38% on Ga, 6% on H"], "r²SCAN+rVV10 with spin–orbit coupling": ["1.41 (×2): empty"]}, "charge_correction_eV": 0.65, "nearest_atoms": ["S -1.02 -0.58 2.08", "H 1.02 0.58 -0.11", "Ga 0.93 0.54 1.58", "Ga 1.06 0.61 -1.81", "Ga -0.97 -2.81 1.14", "Ga -2.92 0.57 1.14", "Te -1.05 -0.61 -2.69", "Te 3.21 -0.61 -2.59", "Te 1.07 3.09 -2.58", "Te 3.10 -0.61 2.47", "Te 1.02 2.99 2.47", "Te -2.97 -4.03 2.42", "Te -4.98 -0.56 2.42", "Te -2.98 2.91 2.43", "Te 1.03 -4.04 2.43", "Ga -0.97 -2.93 -1.31", "Ga -3.02 0.63 -1.31"], "next_states_found": [{"higher_by_eV": {"HSE06": 0.05}, "net_spin_μB": 0, "structure": "One S lies 0.63 Å inwards from a site of Te, with 1 H at 1.35 Å and 3 Ga at 2.56 (×2) and 2.58 Å. One H lies 0.71 Å outwards from a site of Te, with 1 S at 1.35 Å."}]}, {"charge": 0, "method": "HSE06", "net_spin_μB": 1, "structure": "One S lies 0.20 Å inwards and 0.15 Å sideways from a site of Te, with 3 Ga at 2.38 (×2) and 2.40 Å. One H lies 0.05 Å from the sheet's middle plane, in line with a site of Ga along the normal, with 2 Ga at 1.71 and 1.73 Å. Of the host's atoms, these have drawn apart: Ga–Ga from 2.45 to 3.44 Å.", "largest_moments_μB": ["Ga 0.16", "Ga 0.14", "Te 0.09", "Te 0.09", "S 0.07", "Te 0.07", "Te 0.07"], "Bader_charges_e": ["S -0.94", "H -0.39"], "one_electron_levels_in_the_gap_eV": {"HSE06": ["1.45: up, filled, 49% on Te, 36% on Ga, 9% on H, 7% on S", "1.96: down, empty, 52% on Te, 39% on Ga, 5% on H"], "r²SCAN+rVV10 with spin–orbit coupling": ["1.22: filled", "1.50: empty"]}, "nearest_atoms": ["S -1.05 -0.60 2.21", "H 1.05 0.60 -0.11", "Ga 1.12 0.65 -1.81", "Ga 0.96 0.56 1.62", "Ga -0.95 -2.73 1.16", "Ga -2.85 0.55 1.15", "Te -1.03 -0.59 -2.78", "Te 3.29 -0.60 -2.70", "Te 1.12 3.16 -2.70", "Te 3.21 -0.59 2.60", "Te 1.09 3.08 2.60", "Te -4.95 -0.53 2.42", "Te -2.94 -4.01 2.42", "Te 1.07 -3.98 2.40", "Te -2.92 2.93 2.40"], "next_states_found": [{"higher_by_eV": {"HSE06": 0.17}, "net_spin_μB": 1, "structure": "One S lies 0.28 Å inwards and 0.07 Å sideways from a site of Te, with 3 Ga at 2.37 (×2) and 2.38 Å. One H lies 0.13 Å from the sheet's middle plane, leaning from its nearest atom, with 1 Ga at 1.68 Å. Around a taken site of Te, Ga–Ga has closed from 4.09 to 3.44 Å."}]}, {"charge": -1, "method": "HSE06", "net_spin_μB": 0, "structure": "One S lies 0.35 Å inwards and 0.09 Å sideways from a site of Te, with 3 Ga at 2.37 Å. One H lies 0.23 Å from the sheet's middle plane, leaning from its nearest atom, with 1 Ga at 1.66 Å. Around a taken site of Te, Ga–Ga has closed from 4.09 to 3.23 Å. Of the host's atoms, these have drawn apart: Ga–Te from 2.67 to 3.56 Å.", "Bader_charges_e": ["S -0.94", "H -0.46"], "one_electron_levels_in_the_gap_eV": {"HSE06": ["0.02: filled, 62% on Te, 38% on Ga", "0.32: filled, 66% on Te, 29% on Ga"], "r²SCAN+rVV10 with spin–orbit coupling": ["0.30 (×2): filled"]}, "charge_correction_eV": 0.66, "nearest_atoms": ["S 1.01 0.60 2.07", "H -1.01 -0.60 0.19", "Ga 0.36 -1.29 0.81", "Ga -0.89 1.67 1.15", "Ga 2.93 1.60 1.12", "Ga -3.04 -1.84 1.25", "Ga -2.98 -1.83 -1.20", "Ga -0.96 1.68 -1.30", "Ga 1.15 -1.86 -1.39", "Te -2.97 0.55 2.45", "Te -0.94 -2.95 2.46", "Te -3.05 0.52 -2.49", "Te -1.00 -3.03 -2.54", "Te 1.03 0.53 -2.68", "Te 3.04 3.98 2.40", "Te 5.02 0.50 2.40", "Te -0.97 4.05 2.46", "Te 3.04 -2.98 2.45", "Ga 3.04 1.66 -1.34"]}], "lowest_neutral_shapes_of_the_search": [{"method": "r²SCAN+rVV10, roughly, in the small cell", "above_the_lowest_eV": 0.0, "net_spin_μB": 1, "structure": "One S lies 0.18 Å inwards and 0.12 Å sideways from a site of Te, with 3 Ga at 2.38 Å. One H lies in the sheet's middle plane, in line with a site of Ga along the normal, with 2 Ga at 1.71 Å. Of the host's atoms, these have drawn apart: Ga–Ga from 2.43 to 3.41 Å."}, {"method": "r²SCAN+rVV10, roughly, in the small cell", "above_the_lowest_eV": 0.14, "net_spin_μB": 1, "structure": "One S lies 0.25 Å inwards and 0.10 Å sideways from a site of Te, with 3 Ga at 2.37 Å. One H lies 0.21 Å from the sheet's middle plane, leaning from its nearest atom, with 1 Ga at 1.66 Å. Around a taken site of Te, Ga–Ga has closed from 4.06 to 3.41 Å."}, {"method": "r²SCAN+rVV10, roughly, in the small cell", "above_the_lowest_eV": 0.21, "net_spin_μB": 1, "structure": "One S lies 0.30 Å inwards from a site of Te, with 3 Ga at 2.36 and 2.40 (×2) Å. One H lies in the sheet's middle plane, bridging two atoms, with 2 Ga at 1.85 and 1.93 Å."}, {"method": "r²SCAN+rVV10, roughly, in the small cell", "above_the_lowest_eV": 0.22, "net_spin_μB": 1, "structure": "One S lies 0.32 Å inwards from a site of Te, with 3 Ga at 2.37 and 2.39 (×2) Å. One H lies 0.14 Å from the sheet's middle plane, leaning from its nearest atom, with 1 Ga at 1.73 Å."}], "run_times": ["r²SCAN+rVV10 single point in our DFT code (36 atoms): 15 s on 4 vCPUs (AMD EPYC).", "r²SCAN+rVV10 rough relaxations of the search, up to eight in turn, in our DFT code, 18 runs (37 atoms): 187 to 3,262 s each on 4 vCPUs (AMD EPYC 9755).", "relaxations with a learned potential, and not DFT (37 atoms): 3 s on one shared H100.", "r²SCAN+rVV10 single point in our DFT code, 4 runs (144 to 145 atoms): 92 to 267 s each on 16 vCPUs (AMD EPYC, AMD EPYC 9755, Intel Xeon Platinum 8488C).", "r²SCAN+rVV10 relaxation in our DFT code, in which at least one calculation stopped for want of memory, 7 runs (145 atoms): 198 to 354 s each on 16 vCPUs (AMD EPYC 9755).", "r²SCAN+rVV10 relaxation in our DFT code, 7 runs (145 atoms): 20 to 31 s each on one H100.", "r²SCAN+rVV10 relaxation in our DFT code, 5 runs (145 atoms): 355 to 466 s each on 16 vCPUs (AMD EPYC 9755).", "HSE06 single point in our DFT code (144 atoms): 22 s on one H200.", "HSE06 relaxation in our DFT code, 10 runs (145 atoms): 19 to 55 s each on one H100.", "HSE06 search for a lower electronic state in our DFT code, 4 runs (145 atoms): 73 to 102 s each on one H100.", "r²SCAN+rVV10 search for a lower electronic state in our DFT code, in which at least one calculation stopped for want of memory, 6 runs (145 atoms): 238 to 471 s each on 16 vCPUs (AMD EPYC 9755).", "r²SCAN+rVV10 search for a lower electronic state in our DFT code, 6 runs (145 atoms): 19 to 33 s each on one H100.", "screened hybrid single point in our DFT code (144 atoms): 80 s on one H200.", "screened hybrid single point with a search for a lower electronic state in our DFT code, 3 runs (145 atoms): 99 to 232 s each on one H100.", "rev-vdW-DF2 single point in our DFT code (144 atoms): 76 s on 16 vCPUs (AMD EPYC).", "rev-vdW-DF2 relaxation with a search for a lower electronic state in our DFT code, 3 runs (145 atoms): 343 to 1,125 s each on 16 vCPUs (AMD EPYC 9755).", "r²SCAN+rVV10 spin–orbit single point in our DFT code (144 atoms): 25 s on one H200.", "r²SCAN+rVV10 spin–orbit single point with a search for a lower electronic state in our DFT code, 3 runs (145 atoms): 20 to 74 s each on one H100.", "r²SCAN+rVV10 single point in our DFT code, in which at least one calculation stopped for want of memory (145 atoms): 274 s on 16 vCPUs (AMD EPYC 9755).", "r²SCAN+rVV10 single point in our DFT code (145 atoms): 16 s on one H100."]}